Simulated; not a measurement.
{"formula": "Sr2ZnP2", "space_group": "Cmc2_1", "property": "relaxed structure and formation energy", "method": {"name": "r²SCAN+rVV10", "program": "dft", "known_error": "On compounds with a large volume per atom in our tests, it missed measured formation enthalpies by 0.06 eV per atom and volumes by 1.7% on average. Its competing phases and elements may have used any of our builds. Put on one zero, their energies agreed within 0.13 meV per atom in nine of ten, but about one magnetic run in fifty ended in another state."}, "notes": ["A learned potential took the relaxation's first steps, and DFT finished it. No distortion of lower symmetry was looked for, except any that an order of spins or orbitals brings, so the crystal may be unstable against one.", "The hull is built from a list of measured and predicted phases of these elements, in the same method. Most of those were relaxed by a learned potential and then loosely by DFT, which in a few left the potential's cell as it was.", "A label such as Sr1 counts that element's sites, in the structure's order.", "The gap in r²SCAN+rVV10 is typically 20 to 30% too narrow, by our tests."], "structure": {"cell": {"a": 4.197, "b": 16.093, "c": 7.395}, "sites": [["Sr", "4a", 0, 0.0348, 0], ["Sr", "4a", 0, 0.2064, 0.3281], ["Zn", "4a", 0, 0.4054, 0.1412], ["P", "4a", 0, 0.165, 0.7215], ["P", "4a", 0, 0.4385, 0.7982]], "relaxed_in": "r²SCAN+rVV10", "before_relaxation": {"source": "a calculated one from the Alexandria database", "space_group": "Cmc2_1", "cell": {"a": 4.223, "b": 16.219, "c": 7.485}, "sites": [["Sr", "4a", 0, 0.0351, 0], ["Sr", "4a", 0, 0.2062, 0.3339], ["Zn", "4a", 0, 0.4049, 0.1427], ["P", "4a", 0, 0.1658, 0.7239], ["P", "4a", 0, 0.4382, 0.7992]]}}, "values": {"formation_energy_eV_per_atom": -1.119, "energy_above_hull_meV_per_atom": 0, "cohesive_energy_eV_per_atom": 3.65, "band_gap_eV": 1.14, "gap_is_direct": false, "least_direct_gap_eV": 1.18, "density_g_per_cm3": 4.02, "volume_Å3_per_atom": 24.97, "magnetic_order": "none", "dimensions_of_bonding": 3, "is_polar": true, "nearest_neighbours_Å": {"Zn–P": 2.46, "Sr–P": 2.94}, "neighbours": {"Sr1": "5 P (1 at 2.94, 2 at 3.01 and 2 at 3.07 Å) and 2 Zn at 3.14 Å [1 more P at 3.61 Å]", "Sr2": "5 P (1 at 2.98, 2 at 3.05 and 2 at 3.15 Å) [distorted SrP₅ square pyramid]", "Zn": "4 P (2 at 2.46, 1 at 2.59 and 1 at 2.77 Å) and 2 Sr at 3.14 Å [ZnP₄ tetrahedron, uneven bonds, angles 103 to 117°]", "P1": "2 Zn at 2.46 Å (117° apart) and 4 Sr (1 at 2.94, 1 at 2.98 and 2 at 3.05 Å)", "P2": "2 Zn at 2.59 and 2.77 Å and 6 Sr (2 at 3.01, 2 at 3.07 and 2 at 3.15 Å)"}, "shortest_distances_of_other_pairs_Å": {"Sr–Sr": 3.68}, "lowest_mixture_of_other_formulas": [{"formula": "Sr5P4", "space_group": "Cmce", "share_of_atoms": 0.586, "formation_energy_eV_per_atom": -1.302, "structure_is_by_analogy": true}, {"formula": "SrZn2P2", "space_group": "P-3m1", "share_of_atoms": 0.349, "formation_energy_eV_per_atom": -0.837, "structure_is_from": "the Materials Project"}, {"formula": "Sr4Zn51", "space_group": "R-3", "share_of_atoms": 0.065, "formation_energy_eV_per_atom": -0.218, "structure_is_from": "the Materials Project"}], "energy_above_that_mixture_meV_per_atom": -51}, "notes_on_the_results": {"notes": ["Through its 5 P, Sr1 shares edges with 6 Sr and 4 Zn, and corners with 11 Sr (Sr–P–Sr 108 to 147°) and 2 Zn. Through its 5 P, Sr2 shares edges with 4 Sr and 3 Zn, and corners with 11 Sr (Sr–P–Sr 96 to 147°) and 4 Zn. Through its 4 P, Zn shares edges with 7 Sr, and corners with 6 Sr and 4 Zn (Zn–P–Zn 117 to 127°).", "The formation energy is relative to fcc Sr (ferromagnetic in r²SCAN+rVV10, unlike the real metal; the moments lower that metal by about 8 meV per Sr atom), hcp Zn and black P (measured enthalpies usually start from red P or else from white P, which lies higher).", "Learned potentials relaxed some other structures of this formula and put them higher, and DFT didn't calculate them. The nearest are in space groups P3m1 and P-6m2, and are estimated to lie about 140 and 160 meV per atom higher.", "The relaxed crystal is itself among the listed phases, one from Alexandria.", "No moments survive from a start with parallel spins.", "The band gap is indirect, from Γ to the zone-boundary point k = (0, 1, 0). The least direct gap lies at Γ. Here k is in the reciprocal axes of the conventional cell."]}, "run_times": {"relaxation_and_ground_state": ["The learned potential PET-MAD, first guess at the structure, which DFT may not use (10 atoms): 10 s on 4 vCPUs (AMD EPYC).", "r²SCAN+rVV10 single point, 2 runs (10 atoms): 11 s (160 k-points) and 26 s (48 k-points, spin-polarised) on 4 vCPUs.", "r²SCAN+rVV10 relaxation (10 atoms, 48 k-points, 6 steps): 14 s on 4 vCPUs (AMD EPYC 9R45).", "r²SCAN+rVV10 single point with band energies, 2 runs (10 atoms, 48 k-points): 24 s (bands at 8 k-points) and 37 s (bands at 66 k-points) on 4 vCPUs (Intel Xeon).", "Together these used 8.1 vCPU-minutes."]}}